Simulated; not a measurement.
{"formula": "Rb2NbI5Cl", "space_group": "I4mm", "property": "refractive index and optical absorption", "method": {"name": "r²SCAN+rVV10 by independent particles, moved to HSE06's gap, without excitons, local fields, phonons or spin–orbit coupling", "program": "dft", "known_error": "We have no test on magnets, and in our tests on 54 other crystals with direct gaps over 1.2 eV, it missed the refractive index measured below the gap by 3% on average."}, "notes": ["Spin–orbit coupling, which is left out, may change the gap and this spectrum.", "The onsets share the error of HSE06's gap. In our one test on a magnet of a 4d or 5d metal HSE06's gap was about 2 eV wider than the measured one, and in 44 magnetic insulators of 3d metals it missed by 0.7 eV on average.", "The remaining notes are on the crystal's structure and ground state.", "Without a U, the gap in r²SCAN+rVV10 of a compound with moments on an open d shell can be several times too narrow.", "r²SCAN+rVV10 can choose the wrong magnetic order, or give one to a crystal that really has none."], "caution": "Some of these results are doubtful; see the notes after them.", "values": {"refractive_index_at_long_wavelengths": 2.16, "electronic_permittivity": 4.67, "refractive_index_at_589_nm": 2.54, "refractive_index_at_589_nm_by_polarisation": {"across c": 2.37, "along c": 2.87}, "birefringence_at_long_wavelengths": 0.123, "birefringence_at_589_nm": 0.504, "abbe_number": null, "onset_of_direct_absorption_at_1_per_μm_eV": 2.01, "onset_above_band_gap_eV": 0.5, "onset_of_direct_absorption_at_10_per_μm_eV": 2.49, "direct_absorption_at_589_nm_per_μm": 2.6, "efficiency_of_an_ideal_solar_cell_0.5_μm_thick_by_direct_absorption_percent": 17.7}, "structure": {"cell": {"a": 8.385, "c": 9.982}, "sites": [["Rb", "4b", 0, 0.5, 0], ["Nb", "2a", 0, 0, 0.2447], ["I", "2a", 0, 0, 0.5187], ["I", "8c", 0.2397, 0.2397, 0.2501], ["Cl", "2a", 0, 0, 0.0092]], "relaxed_in": "r²SCAN+rVV10", "starting_structure": "a calculated one from the Alexandria database"}, "ground_state": {"method": "r²SCAN+rVV10", "program": "dft", "energy_above_hull_meV_per_atom": 7, "magnetic_order": "antiferromagnetic"}, "notes_on_the_results": {"notes": ["Every transition is moved up by 0.96 eV, which makes the least direct gap 1.52 eV, as in HSE06. That is also its band gap.", "The transition across r²SCAN+rVV10's least direct gap is forbidden or nearly so: its Kane energy 2|p|²/m is under 0.01 eV. No transition at that point up to 3.0 eV higher has a mean Kane energy of 1 eV.", "Direct absorption that is under 1 per μm, but can still matter in a thick piece, begins at the least direct gap of 1.52 eV.", "Some polarisation reaches 1 per μm at 1.79 eV, and at 2.31 eV all of them do, a spread of 0.52 eV. By axis, it is first reached at 2.25 eV across c and 2.00 eV along c. In between, the strongest absorption falls back to 0.02 per μm, at 1.94 eV.", "Up to 9 eV, the mean ε₂, smoothed by 0.1 eV, has 5 peaks, of which the lowest in energy and the most prominent are 3.4 at 2.6 eV, 3.5 at 3.1 eV, 3.4 at 5.4 eV and 5.3 at 8.3 eV.", "Light of 589 nm lies above the direct gap, so the index there is the real part of a complex one, which we haven't tested and which can change fast with the wavelength. The mean index rises by 0.3409 from 656 to 486 nm, for an Abbe number of 4.5, which doesn't count, since the crystal absorbs at or near those wavelengths.", "Sunlight (AM1.5G) offers 28.4 mA/cm² above the band gap of 1.52 eV, of which a film 500 nm thick on a mirror, with no reflection at its front, absorbs 15.9. With only the radiative loss of a perfect absorber with that gap, a film's efficiency would be 17.7%. That is as uncertain as the absorption near the edge.", "The shift exceeds the gap that it corrects, so the strength of the absorption near the edge is uncertain. Where that absorption is strong, the index is uncertain too, even at long wavelengths. In a magnet one shift for all transitions is crude, and those within an ion's own shell, which colour many such crystals, are missing. If p, d or f levels of I form a band edge, spin–orbit coupling mixes them, which can brighten a weak or forbidden transition, though not one that parity forbids, and can shrink the spread between polarisations.", "The order of its spins splits polarisations that the given structure makes alike, so the spread of the onsets is unsure, and the birefringence may owe something to that order."]}, "run_times": {"this_property": ["HSE06 single point with band energies (18 atoms, 16 k-points, bands at 4 k-points, spin-polarised): 3.2 min on 32 vCPUs (Intel Xeon).", "r²SCAN+rVV10 single point with independent-particle optics (18 atoms, 64 k-points, 251 bands, k·p interpolation between the k-points, spin-polarised): 3.6 min on 16 vCPUs (Intel Xeon).", "r²SCAN+rVV10 single point with independent-particle optics (18 atoms, 64 k-points, 1 k-point for the optics, 42 empty bands, spin-polarised): 46 s on 16 vCPUs (AMD EPYC).", "Together these used 2.9 vCPU-hours."]}}